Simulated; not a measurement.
{"formula": "Ni6IrPd", "space_group": "P4/mmm", "property": "plasma frequency and Fermi velocity", "method": {"name": "r²SCAN", "program": "The DFT code and BoltzTraP2 26.3.1", "known_error": "In our tests on 28 metals, its plasma frequencies missed the measured ones by 13% in the median and were mostly too high, most of all in the magnets Fe and FeSn, at 1.7 and 2.6 times the measured."}, "notes": ["BoltzTraP2 interpolated the bands from 1330 irreducible k-points. The sums over the Fermi surface are at 300 K, without spin–orbit coupling. The plasma frequency is Drude's, unscreened. All electrons are taken to have one mean free path λ, which isn't calculated. Correlations that make electrons heavier are left out.", "These are the figures of the magnetic order that is given, and can change much with that order.", "The remaining notes are on the crystal's structure and ground state.", "The magnetic orders were compared without spin–orbit coupling, which is strong on Ir, and can change which is lowest.", "r²SCAN can give a metal moments that are too large, or that the real one lacks, and can choose the wrong order."], "structure": {"cell": {"a": 3.603, "c": 7.209}, "sites": [["Ni", "1a", 0, 0, 0], ["Ni", "1b", 0, 0, 0.5], ["Ni", "4i", 0, 0.5, 0.2463], ["Ir", "1c", 0.5, 0.5, 0], ["Pd", "1d", 0.5, 0.5, 0.5]], "relaxed_in": "r²SCAN", "starting_structure": "a calculated one from the Alexandria database"}, "values": {"plasma_frequency_eV": 5.72, "rms_fermi_velocity_1e5_m_per_s": 3.62, "resistivity_times_mean_free_path_1e-16_ohm_m2": 7.24, "lowest_plasma_frequency_eV": 5.44, "highest_plasma_frequency_eV": 5.86, "resistivity_times_mean_free_path_along_best_axis_1e-16_ohm_m2": 6.58, "resistivity_times_mean_free_path_along_worst_axis_1e-16_ohm_m2": 9.05, "spin_polarisation_of_current_percent": 43}, "ground_state": {"method": "r²SCAN", "program": "dft", "energy_above_hull_meV_per_atom": 32, "magnetic_order": "ferromagnetic"}, "notes_on_the_results": {"notes": ["The plasma frequency is 5.86 eV in the ab plane and 5.44 along c, with a root mean square of 5.72.", "The resistivity times λ is 6.58 × 10⁻¹⁶ Ω m² in the ab plane and 9.05 along c, with a harmonic mean of 7.24.", "The mean plasma frequency is 4.84 eV for the majority spin and 3.06 eV for the minority spin, which add in squares. In these sums the two spins have 0.17 and 0.94 states per eV and atom, with root-mean-square velocities of 7.81 and 2.10 × 10⁵ m/s. With one relaxation time, the current's spin polarisation is 43%, in favour of the majority spin."]}, "run_times": {"this_property": ["r²SCAN single point with band energies, 10 runs (8 atoms, 968 k-points, spin-polarised): from 10 s (bands at 90 k-points) to 44 s (bands at 250 k-points) on 16 vCPUs, summing to 4.0 min.", "BoltzTraP2, band interpolation and Boltzmann transport, 4 runs (8 atoms, 20 bands): from 59 s (500 irreducible k-points) to 72 s (216 irreducible k-points) on 4 vCPUs (AMD EPYC), summing to 4.3 min.", "Together these used 81 vCPU-minutes."]}}